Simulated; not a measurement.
{"formula": "Pb2ZrTiO6", "space_group": "I4mm", "property": "barrier to an ion's migration", "of": {"ion": "Pb", "charge": 2, "mechanism": "vacancy", "path": "the easiest"}, "method": {"name": "r²SCAN in a supercell, on paths from nudged elastic bands in the learned potential PET-MAD", "program": "The DFT code, with UPET 0.3.1 and ASE 3.30 for the paths", "known_error": "For doubly charged ions in crystals without moments we have compared only four barriers with measurements, which plain r²SCAN missed by 0.1 to 0.3 eV, three of them too low."}, "notes": ["The barrier is the least energy, above the lowest form of one isolated vacancy, at which the hops that were found join into an endless path. The energy to make the vacancy, its binding to other defects, and zero-point motion are left out.", "The supercell has 80 atoms and repeats every 11.4 Å, with the crystal's lattice held. The vacancy is made by removing Pb²⁺, against a uniform background charge, so no polaron goes with it.", "The potential's own values and the size corrections come from structures that the learned potential PET-MAD relaxed and DFT didn't. The potential was trained on r²SCAN, and has no notion of charge.", "Each energy has its own size correction, for the strain between the defect and its periodic copies, which the potential finds in a cell of 320 atoms. By a sum over point charges, the charge's interaction with its copies makes the barrier too high by about 0.8 eV divided by the static permittivity, which wasn't calculated.", "Fixed settings of the search for hops, unless a run says otherwise: BFGS relaxes the defect's forms to 0.015 eV/Å or for 150 steps, whichever comes first. A band starts with 5 to 9 images between its ends, and has springs of 1 eV/Å² and the improved tangent. FIRE moves it to 0.3 eV/Å or for 25 steps, and then, with its top image climbing and looser limits for the others, to 0.04 eV/Å or for 80 steps. A band that passes a resting place is split there. A top image that hasn't settled is then moved on its own, by BFGS. A hop is given up if its ends relax to other places, if over 0.12 eV/Å is left on its top image, or if an atom jumps over 2.2 Å between images. In a larger cell BFGS relaxes each form and saddle to 0.01 eV/Å or for 110 steps, with a saddle kept from moving along its band. Any band still running 120 minutes into the search is stopped, and so is any relaxation at 180 minutes.", "Fixed settings of DFT's correction of a hop: it takes up to 10 quasi-Newton steps, which start from the potential's force constants and move no atom over 0.2 Å. They end once the next is predicted to change the energy by under 0.02 eV, or 0.06 after the last that is allowed, and that change is added. A saddle whose first forces reach 0.15 eV/Å (rms) is also tested by a step off it, if any step is left.", "The values leave out spin–orbit coupling.", "The remaining notes are on the crystal's structure and ground state.", "The gap in r²SCAN is typically 20 to 30% too narrow, by our tests."], "caution": "Some of these results are doubtful; see the notes after them.", "structure": {"cell": {"a": 5.679, "c": 8.428}, "sites": [["Pb", "4b", 0, 0.5, 0], ["Zr", "2a", 0, 0, 0.2235], ["Ti", "2a", 0, 0, 0.7208], ["O", "2a", 0, 0, 0.4527], ["O", "2a", 0, 0, 0.9351], ["O", "8c", 0.2427, 0.2427, 0.6829]], "relaxed_in": "r²SCAN", "starting_structure": "an ordered model of a disordered alloy, made by putting other elements into a structure from the Materials Project or the Crystallography Open Database and relaxing it with the learned potential PET-OMat"}, "values": {"barrier_eV": 2.62, "path_crosses_the_crystal": "in the ab plane", "hops_calculated_in_DFT": [{"between": "two Pb sites", "length_Å": 4.02, "direction": "along ⟨110⟩", "saddle_above_the_lowest_form_eV": 2.62}], "neighbours_of_the_moving_ion": {"at_the_limiting_saddle": "4 O at 2.28 to 2.42 Å and 2 Ti at 3.09 to 3.16 Å", "nearest_other_atom_there": "Zr at 3.14 Å", "nearest_O_there_had_they_not_moved": "1.85 to 2.38 Å", "nearest_O_when_it_is_on_its_lattice_site": "8 at 2.53 to 2.89 Å"}, "size_correction_in_the_barrier_eV": -0.11, "by_the_learned_potential_alone": {"barrier_eV": 2.56, "energies_along_the_limiting_hop_without_size_correction_eV": [0.0, 0.16, 0.54, 1.67, 2.66, 1.72, 0.65, 0.15, 0.01], "limiting_hop_bows_by_Å": 0.4}}, "ground_state": {"method": "r²SCAN", "program": "dft", "energy_above_hull_meV_per_atom": 31, "magnetic_order": "none"}, "notes_on_the_results": {"notes": ["In PET-MAD the perfect supercell is slightly unstable: relaxed from small random shifts, its atoms end up to 0.19 Å from their sites, and its energy falls by 0.7 meV per atom, or 0.05 eV in all. The hops are those of the distorted supercell, with one of each kind standing for the rest.", "On the potential's vacancy and saddle, r²SCAN found forces of 0.10 eV/Å (rms). Relaxing them in r²SCAN moved atoms by up to 0.10 Å. That took 1 step for the vacancy and 1 step for the saddle.", "Joining hops into one network in all three directions takes 3.53 eV, by a calculation that rests partly on structures which only the potential relaxed.", "In the supercell the potential has 2.66 eV for the saddle that limits its own easiest path, and on the same structures, with no atom moved, a second potential, PET-OMat, has 2.55 eV.", "The search follows a limited number of forms and hops, and can miss a lower path. Of 5 candidate hops, 2 were followed to a saddle.", "The remaining notes are on the crystal's structure and ground state.", "Another structure of this formula, one from the Materials Project in space group P4mm, lies 10 meV per atom below the crystal."]}, "run_times": {"this_property": ["The learned potential PET-MAD, relaxations and nudged elastic bands for a vacancy's hops (79 atoms, at least 2 paths, minima and saddles relaxed again with 319 atoms): 5.2 min on 16 vCPUs (Intel Xeon).", "The learned potential PET-MAD, finite-difference Hessian to precondition DFT's steps, 2 runs (79 atoms): 2.1 min each on 4 vCPUs (AMD EPYC).", "r²SCAN single point, 4 runs (79 atoms, 1 k-point, charged cell): 23 to 32 s each on 4 vCPUs, summing to 1.8 min.", "Together these used 1.8 vCPU-hours."]}}